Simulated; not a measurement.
{"material": "amorphous SiO₂/largely crystalline HfO₂ with an oxide layer of 75% Ti and 25% Ce", "family": "dipole layers between amorphous silica and largely crystalline hafnia", "design": {"dopant": "Ti", "codopant": "Ce", "share": 25}, "added_cations_1e14_per_cm2": {"Ce": 1.81, "Ti": 5.44}, "method": "Learned potentials made this structure. NEP89 quenched the two films, and PET-MAD relaxed them, and then, with every mass set to 25 u, melted the middle of the stack at 5000 K, held it at 3200 K for 4.5 ps, cooled it to 1400 K in 9 ps and then to 100 K, and relaxed it. r²SCAN at 500 eV (PAW, Γ point, dipole correction) then relaxed it for up to 12 steps, towards 0.12 eV/Å. Atoms tagged 0 stayed where the potentials put them, and those tagged 2 moved as one body. The undoped stacks' and crystalline oxides' values were calculated beforehand in the DFT code, with the same PAW files. A threshold shift is the vacuum step of a blank, which is the same stack with a layer of HfO₂, less this stack's.", "check_against_measurements": "This method missed its check: for six elements, differences between mean shifts were 0.32 V off, where 0.25 was allowed and predicting no change gives 0.44. That supports a large change's direction, and not its size. The other quantities are unchecked. No measured shift was compared for Ce. Measured with Ti alone, in other stacks: about +0.25 V for 1 nm of its oxide (Maeng et al., Applied Physics Letters 96, 082905, 2010).", "limits": "There is no silicon channel, gate metal or fixed charge, and the layer was put at the interface by hand. The potentials have no explicit long-range electrostatics. PET-MAD's energies favour large dipoles more than r²SCAN's do, so it probably exaggerates differences between layers. The slab's free faces can set its gap. The melt's height is fixed by an assumed volume for each oxide, which the added thickness mostly repeats.", "note": "This is one small glass. Its step scatters from glass to glass by 0.6 to 1.2 V, depending on the layer, so only the mean of many is a prediction. A state's shares are as the DFT code divides it among the atoms, and another division would give other shares.", "zero_of_the_shifts": "The blank only adds HfO₂ to HfO₂, which should shift nothing, yet its vacuum step lies 0.26 ± 0.05 V from that of the stack with no layer, for an unknown cause. So the zero of these shifts is unsure by about that much, and those from the blank were mostly more negative than the measured ones.", "threshold_shift_of_all_cells_V": {"mean": -0.278, "standard_error": 0.061, "cells": 122, "mean_from_the_stack_with_no_layer": -0.015}, "r2SCAN": {"vacuum_step_hafnia_less_silica_eV": -0.201, "slab_gap_eV": 0.544, "highest_filled_state_shares": {"Si": 0.0, "O": 0.94, "Hf": 0.05, "Ti": 0.01, "Ce": 0.0}, "lowest_empty_state_shares": {"Si": 0.0, "O": 0.04, "Hf": 0.0, "Ti": 0.0, "Ce": 0.96}, "threshold_shift_V": -1.172, "largest_force_left_eV_per_angstrom": 0.062, "dopants": {"Ce": {"effective_coordination_number": 3.8, "oxygen_bond_angstrom": 2.136, "share_of_its_oxygens_on_Si": 0.57, "share_of_its_oxygens_on_Hf": 0.43}, "Ti": {"effective_coordination_number": 4.7, "oxygen_bond_angstrom": 1.892, "share_of_its_oxygens_on_Si": 0.29, "share_of_its_oxygens_on_Hf": 0.58}}, "Si_O_Si_bridges": 42, "oxygens_on_one_Si": 12, "O_O_bonds": 0}, "structure_from_the_learned_potentials": {"cell_angstrom": [10.5, 10.5, 29.0], "elements": "Si Si Si O Si O Si O O O O Si Si Si Si O O Si O Si Si O O Si O Si O O Si O O Si O Si O Si Si O Si Si Si O O O O O O O O Si O O O O Si O O O O O O O O O O O O O O O O O O Hf Hf O O O O O O O O O Hf O O O O O O O O Hf O O O Hf O Hf O O Hf O Hf Hf Hf O O O Hf O O Hf Hf O O Hf O O Hf Hf O O O Hf Hf O O Hf Hf O Hf O O O O Hf Hf O O Hf O O O O O Ti O O O O Ce O Ce Ti O O O O O Ti O O Ti Ti Ti O", "tags": "101111000111011101011101101001101000010001110000010101001001000001010111211112112111222122212111221211221122222222112222112121111211212112121221111111111111111111111111", "positions_angstrom": [[5.458, 5.163, 12.167], [4.583, 10.281, 6.118], [4.33, 7.339, 10.454], [10.02, 0.051, 12.01], [7.344, 1.604, 15.479], [8.267, 3.965, 10.056], [7.96, 3.932, 8.503], [3.571, 0.845, 5.36], [2.392, 4.998, 7.622], [0.491, 2.276, 12.866], [5.683, 7.068, 9.595], [5.642, 5.832, 15.108], [2.43, 1.911, 5.877], [0.761, 0.683, 12.818], [5.279, 2.46, 10.525], [2.773, 0.574, 9.639], [4.439, 0.126, 7.721], [10.224, 3.635, 13.434], [9.932, 1.533, 7.376], [8.437, 5.101, 11.181], [9.326, 9.941, 10.68], [3.116, 6.618, 9.71], [4.771, 2.489, 8.898], [3.344, 10.497, 11.012], [4.549, 6.546, 11.873], [3.667, 1.329, 8.522], [6.743, 1.93, 10.814], [2.744, 3.464, 5.448], [8.448, 7.494, 6.674], [4.913, 7.31, 14.923], [2.2, 0.068, 12.148], [3.612, 7.319, 6.405], [4.511, 1.121, 11.319], [7.721, 10.218, 5.936], [0.664, 5.128, 5.756], [2.115, 6.365, 8.453], [6.062, 6.389, 8.143], [7.855, 9.452, 11.103], [2.249, 4.91, 5.997], [8.604, 1.15, 8.23], [9.87, 1.815, 5.772], [7.251, 6.004, 15.354], [0.688, 6.367, 9.166], [8.948, 6.45, 10.413], [9.361, 3.34, 5.435], [0.924, 1.578, 5.307], [7.606, 2.42, 8.045], [9.434, 7.773, 7.952], [8.337, 8.736, 5.634], [9.912, 7.308, 9.429], [4.711, 6.505, 7.283], [9.325, 3.381, 14.743], [7.852, 10.403, 7.549], [10.258, 8.716, 10.162], [9.651, 4.77, 6.178], [9.295, 4.494, 7.751], [4.931, 3.886, 11.26], [6.132, 10.405, 5.591], [3.072, 6.178, 5.348], [6.989, 5.472, 11.796], [4.128, 8.732, 5.818], [7.008, 7.414, 7.368], [8.808, 6.131, 5.844], [6.715, 4.896, 8.133], [2.352, 7.602, 7.414], [7.276, 2.967, 16.34], [8.712, 0.802, 5.193], [10.117, 10.457, 18.071], [2.51, 1.845, 7.504], [9.177, 0.694, 9.657], [3.902, 8.919, 10.911], [1.64, 7.365, 14.174], [8.626, 1.644, 23.734], [2.831, 6.828, 19.544], [8.797, 10.326, 19.66], [0.804, 1.439, 16.277], [3.307, 2.225, 15.554], [8.596, 3.395, 21.779], [0.888, 4.705, 13.758], [9.703, 3.183, 17.779], [0.942, 8.63, 23.807], [4.362, 8.612, 20.24], [6.617, 3.354, 19.287], [2.008, 5.078, 20.025], [4.751, 5.132, 22.264], [8.63, 8.637, 23.743], [8.594, 10.384, 21.787], [4.459, 3.294, 18.035], [5.871, 3.386, 21.967], [3.381, 1.637, 23.746], [8.599, 6.894, 21.778], [4.612, 1.595, 20.078], [0.626, 6.889, 21.978], [3.066, 3.472, 19.718], [1.992, 3.395, 17.857], [9.473, 5.147, 20.124], [3.382, 8.628, 23.734], [7.34, 6.886, 23.36], [1.49, 6.762, 18.023], [10.006, 5.141, 22.265], [6.158, 0.711, 16.243], [4.393, 6.799, 18.253], [7.335, 3.39, 23.36], [3.347, 6.866, 21.786], [8.565, 6.912, 19.626], [3.28, 10.424, 19.659], [10.006, 8.636, 22.277], [3.341, 10.389, 21.789], [3.342, 3.377, 21.78], [3.38, 5.124, 23.74], [10.007, 1.638, 22.272], [0.94, 1.638, 23.802], [0.937, 5.138, 23.798], [7.338, 10.388, 23.368], [5.729, 8.307, 18.791], [9.821, 5.77, 15.898], [0.619, 3.388, 21.981], [2.091, 10.384, 23.377], [6.191, 8.634, 23.791], [0.62, 10.385, 21.994], [8.577, 3.444, 19.507], [5.756, 5.024, 18.395], [6.185, 5.137, 23.789], [1.958, 1.672, 19.955], [8.627, 5.145, 23.73], [5.792, 9.31, 15.443], [5.757, 1.609, 18.316], [1.469, 9.461, 16.544], [7.548, 1.075, 18.814], [2.09, 6.88, 23.37], [0.501, 8.408, 17.972], [2.714, 0.779, 17.845], [4.75, 1.638, 22.27], [4.966, 10.182, 18.344], [6.188, 1.643, 23.793], [9.772, 1.748, 20.062], [6.642, 6.534, 19.435], [4.758, 8.632, 22.267], [0.726, 1.811, 18.303], [5.866, 10.387, 21.983], [3.738, 9.779, 15.35], [2.09, 3.384, 23.368], [5.872, 6.882, 21.969], [4.566, 4.96, 20.098], [7.905, 4.989, 17.913], [1.994, 8.867, 19.38], [7.4, 8.888, 19.722], [8.233, 7.574, 15.973], [6.966, 1.633, 13.904], [7.526, 8.707, 14.676], [2.468, 5.166, 15.82], [8.71, 0.724, 15.59], [6.713, 0.28, 12.322], [9.918, 8.53, 20.074], [3.274, 8.414, 13.706], [10.275, 10.36, 15.816], [5.069, 4.944, 16.35], [9.376, 4.409, 12.269], [5.305, 4.958, 13.749], [6.633, 8.224, 16.937], [9.833, 8.568, 15.8], [3.296, 3.71, 16.527], [5.278, 9.573, 13.355], [0.916, 10.479, 14.247], [1.018, 5.88, 15.108], [8.796, 4.211, 16.432], [2.493, 0.538, 16.096], [9.058, 7.561, 17.82]]}, "structure_after_r2SCAN": {"cell_angstrom": [10.5, 10.5, 29.0], "elements": "Si Si Si O Si O Si O O O O Si Si Si Si O O Si O Si Si O O Si O Si O O Si O O Si O Si O Si Si O Si Si Si O O O O O O O O Si O O O O Si O O O O O O O O O O O O O O O O O O Hf Hf O O O O O O O O O Hf O O O O O O O O Hf O O O Hf O Hf O O Hf O Hf Hf Hf O O O Hf O O Hf Hf O O Hf O O Hf Hf O O O Hf Hf O O Hf Hf O Hf O O O O Hf Hf O O Hf O O O O O Ti O O O O Ce O Ce Ti O O O O O Ti O O Ti Ti Ti O", "tags": "101111000111011101011101101001101000010001110000010101001001000001010111211112112111222122212111221211221122222222112222112121111211212112121221111111111111111111111111", "positions_angstrom": [[5.538, 5.14, 12.196], [4.583, 10.281, 6.118], [4.355, 7.305, 10.476], [10.163, 0.075, 11.956], [7.658, 1.498, 15.573], [8.3, 3.965, 10.047], [7.96, 3.932, 8.503], [3.571, 0.845, 5.36], [2.392, 4.998, 7.622], [0.651, 2.264, 12.862], [5.697, 7.05, 9.597], [5.902, 5.781, 15.148], [2.43, 1.911, 5.877], [0.882, 0.662, 12.829], [5.311, 2.451, 10.523], [2.815, 0.55, 9.653], [4.439, 0.126, 7.721], [10.377, 3.629, 13.416], [9.932, 1.533, 7.376], [8.51, 5.074, 11.194], [9.412, 9.946, 10.674], [3.126, 6.621, 9.713], [4.771, 2.489, 8.898], [3.421, 10.472, 11.016], [4.608, 6.505, 11.883], [3.667, 1.329, 8.522], [6.788, 1.936, 10.782], [2.744, 3.464, 5.448], [8.448, 7.494, 6.674], [5.196, 7.281, 14.992], [2.319, 0.054, 12.177], [3.612, 7.319, 6.405], [4.579, 1.102, 11.317], [7.721, 10.218, 5.936], [0.664, 5.128, 5.756], [2.115, 6.365, 8.453], [6.062, 6.389, 8.143], [7.961, 9.455, 11.154], [2.249, 4.91, 5.997], [8.604, 1.15, 8.23], [9.87, 1.815, 5.772], [7.504, 5.944, 15.358], [0.689, 6.351, 9.147], [8.998, 6.441, 10.432], [9.361, 3.34, 5.435], [0.924, 1.578, 5.307], [7.606, 2.42, 8.045], [9.434, 7.773, 7.952], [8.337, 8.736, 5.634], [9.93, 7.307, 9.429], [4.711, 6.505, 7.283], [9.564, 3.347, 14.768], [7.852, 10.403, 7.549], [10.32, 8.717, 10.13], [9.651, 4.77, 6.178], [9.295, 4.494, 7.751], [4.985, 3.867, 11.288], [6.132, 10.405, 5.591], [3.072, 6.178, 5.348], [7.061, 5.45, 11.801], [4.128, 8.732, 5.818], [7.008, 7.414, 7.368], [8.808, 6.131, 5.844], [6.715, 4.896, 8.133], [2.352, 7.602, 7.414], [7.578, 2.848, 16.454], [8.712, 0.802, 5.193], [10.485, 10.399, 18.168], [2.51, 1.845, 7.504], [9.193, 0.687, 9.648], [3.981, 8.896, 10.926], [1.943, 7.315, 14.226], [8.99, 1.595, 23.848], [3.222, 6.774, 19.661], [9.169, 10.286, 19.774], [1.186, 1.36, 16.355], [3.693, 2.176, 15.675], [8.96, 3.346, 21.894], [1.032, 4.74, 13.653], [10.029, 3.108, 17.874], [1.306, 8.581, 23.921], [4.731, 8.542, 20.346], [6.974, 3.336, 19.38], [2.37, 5.032, 20.113], [5.114, 5.083, 22.378], [8.994, 8.588, 23.857], [8.957, 10.334, 21.902], [4.809, 3.255, 18.128], [6.234, 3.337, 22.081], [3.744, 1.588, 23.86], [8.963, 6.845, 21.892], [4.983, 1.56, 20.179], [0.99, 6.84, 22.092], [3.428, 3.423, 19.832], [2.342, 3.321, 17.956], [9.783, 5.088, 20.199], [3.746, 8.578, 23.848], [7.704, 6.836, 23.474], [1.896, 6.727, 18.113], [10.37, 5.092, 22.379], [6.507, 0.579, 16.334], [4.764, 6.759, 18.337], [7.699, 3.341, 23.474], [3.711, 6.817, 21.9], [8.927, 6.893, 19.768], [3.654, 10.369, 19.789], [10.37, 8.586, 22.391], [3.705, 10.34, 21.903], [3.706, 3.328, 21.894], [3.744, 5.074, 23.854], [10.371, 1.589, 22.386], [1.303, 1.589, 23.916], [1.301, 5.089, 23.912], [7.702, 10.338, 23.482], [6.101, 8.259, 18.898], [10.069, 5.735, 15.924], [0.982, 3.339, 22.095], [2.455, 10.335, 23.491], [6.555, 8.584, 23.906], [0.984, 10.336, 22.108], [8.92, 3.362, 19.634], [6.082, 4.995, 18.467], [6.549, 5.088, 23.903], [2.316, 1.617, 20.057], [8.991, 5.096, 23.845], [6.197, 9.172, 15.513], [6.121, 1.573, 18.418], [1.838, 9.404, 16.574], [7.911, 1.052, 18.95], [2.454, 6.831, 23.485], [0.882, 8.345, 18.068], [3.088, 0.707, 17.972], [5.114, 1.588, 22.384], [5.344, 10.138, 18.477], [6.552, 1.594, 23.907], [10.143, 1.696, 20.17], [7.023, 6.472, 19.51], [5.122, 8.582, 22.381], [1.077, 1.756, 18.408], [6.229, 10.338, 22.097], [4.106, 9.757, 15.395], [2.454, 3.335, 23.483], [6.236, 6.833, 22.083], [4.916, 4.94, 20.19], [8.186, 4.924, 17.878], [2.366, 8.83, 19.472], [7.778, 8.838, 19.815], [8.622, 7.419, 16.093], [7.268, 1.536, 13.993], [7.891, 8.587, 14.765], [2.633, 4.999, 15.797], [9.044, 0.667, 15.695], [6.839, 0.33, 12.33], [10.294, 8.493, 20.174], [3.549, 8.424, 13.852], [10.604, 10.29, 15.896], [5.323, 4.918, 16.401], [9.454, 4.347, 12.26], [5.454, 4.944, 13.786], [6.993, 8.116, 17.029], [10.178, 8.491, 15.927], [3.616, 3.664, 16.608], [5.574, 9.495, 13.375], [1.012, 10.416, 14.231], [1.242, 5.806, 15.086], [9.095, 4.103, 16.53], [2.864, 0.491, 16.25], [9.443, 7.446, 17.931]]}, "run_times": ["melt and quench of 2 cells with the learned potential PET-MAD, 64 runs (168 atoms): 2,931 to 5,860 s each on 4 vCPUs (AMD EPYC).", "r²SCAN relaxation, 128 runs (168 atoms): 215 to 11,271 s each on 16 vCPUs (AMD EPYC, Intel Xeon).", "HSE06 single point, 4 runs (168 atoms): 455 to 694 s each on 16 vCPUs (AMD EPYC)."]}